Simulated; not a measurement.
{"formula": "RbAgAl2Br8", "space_group": "P-3", "property": "relaxed structure and formation energy", "method": {"name": "r²SCAN+rVV10", "program": "dft"}, "notes": ["A learned potential took the relaxation's first steps, and DFT finished it. No distortion of lower symmetry was looked for, except any that an order of spins or orbitals brings, so the crystal may be unstable against one.", "The hull is built from a list of measured and predicted phases of these elements, in the same method. Most of those were relaxed by a learned potential and then loosely by DFT, which in a few left the potential's cell as it was.", "In our tests the cohesive energies of 22 transition metals missed by 0.4 eV per atom on average, and a compound carries its elements' errors in proportion.", "A label such as Br1 counts that element's sites, in the structure's order.", "The formation energy is relative to bcc Rb, fcc Ag, fcc Al and solid Br₂.", "Our list of phases has no other structure of this formula, so none was compared.", "r²SCAN+rVV10 puts Cu's and Ag's filled d levels too high, so such a compound's gap is typically 1 to 2 eV too narrow, and can close."], "values": {"formation_energy_eV_per_atom": -1.292, "energy_above_hull_meV_per_atom": 0, "cohesive_energy_eV_per_atom": 3.24, "band_gap_eV": 3.66, "gap_is_direct": false, "least_direct_gap_eV": 3.76, "density_g_per_cm3": 3.97, "volume_Å3_per_atom": 30.93, "magnetic_order": "none", "dimensions_of_bonding": 3, "is_polar": false, "nearest_neighbours_Å": {"Al–Br": 2.3, "Ag–Br": 2.85, "Rb–Br": 3.83}, "neighbours": {"Rb": "12 Br (6 at 3.83 and 6 at 3.85 Å) [RbBr₁₂ cuboctahedron]", "Ag": "6 Br at 2.85 Å [AgBr₆ octahedron]", "Al": "4 Br (1 at 2.30 and 3 at 2.31 Å) [AlBr₄ tetrahedron]", "Br1": "1 Al at 2.30 Å and 3 Rb at 3.85 Å", "Br2": "1 Al at 2.31 Å, 1 Ag at 2.85 Å (Al–Br–Ag 123°) and 1 Rb at 3.83 Å"}, "lowest_mixture_of_other_formulas": [{"formula": "AgAlBr4", "space_group": "P-42c", "share_of_atoms": 0.5, "formation_energy_eV_per_atom": -0.98, "structure_is_by_analogy": true}, {"formula": "RbAlBr4", "space_group": "P2/c", "share_of_atoms": 0.5, "formation_energy_eV_per_atom": -1.587, "structure_is_by_analogy": true}], "energy_above_that_mixture_meV_per_atom": -9}, "structure": {"cell": {"a": 6.674, "c": 9.623}, "sites": [["Rb", "1a", 0, 0, 0], ["Ag", "1b", 0, 0, 0.5], ["Al", "2d", "1/3", "2/3", 0.248], ["Br", "2d", "1/3", "2/3", 0.0085], ["Br", "6g", -0.0002, 0.3398, 0.3212]], "relaxed_in": "r²SCAN+rVV10", "before_relaxation": {"source": "a calculated one from the Alexandria database", "space_group": "P-3", "cell": {"a": 6.917, "c": 10.095}, "sites": [["Rb", "1a", 0, 0, 0], ["Ag", "1b", 0, 0, 0.5], ["Al", "2d", "1/3", "2/3", 0.2519], ["Br", "2d", "1/3", "2/3", 0.0215], ["Br", "6g", 0.0152, 0.341, 0.3221]]}}, "notes_on_the_results": {"notes": ["Through its 6 Br, Ag shares corners with 6 Al. Through its 4 Br, Al shares corners with 3 Ag. That count leaves out Rb.", "The relaxed crystal is itself among the listed phases, one from Alexandria.", "No moments survive from a start with parallel spins.", "The band gap is indirect, from M to Γ. The least direct gap lies at Γ."], "on_the_method": {"known_error": "On compounds with a large volume per atom in our tests, it missed measured formation enthalpies by 0.06 eV per atom and volumes by 1.7% on average. Its competing phases and elements may have used any of our builds. Put on one zero, their energies agreed within 0.13 meV per atom in nine of ten, but about one magnetic run in fifty ended in another state."}}, "run_times": {"relaxation_and_ground_state": ["The learned potential PET-MAD, first guess at the structure, which DFT may not use (12 atoms): 11 s on 4 vCPUs (AMD EPYC).", "r²SCAN+rVV10 single point (12 atoms, 24 k-points, spin-polarised): 15 s on 4 vCPUs (Intel Xeon).", "r²SCAN+rVV10 single point (12 atoms, 150 k-points): 9 s on 16 vCPUs (Intel Xeon).", "r²SCAN+rVV10 relaxation (12 atoms, 24 k-points, 6 steps): 7 s on 16 vCPUs (Intel Xeon).", "r²SCAN+rVV10 single point with band energies (12 atoms, 24 k-points, bands at 31 k-points): 6 s on 16 vCPUs (Intel Xeon).", "r²SCAN+rVV10 single point with band energies (12 atoms, 24 k-points, bands at 10 k-points): 9 s on 4 vCPUs (Intel Xeon).", "Together these used 8.2 vCPU-minutes."]}}